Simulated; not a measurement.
{"series": "H, at the vacancy that O160 leaves in a stack of amorphous HfO₂ on monolayer MoS₂, and in stacks of the same bonding, by the sheet's metal", "what_changes": "the sheet's metal", "about": "These values are gathered from the members' own records, and the series may have further members that aren't given here. A pair of members is compared in the methods that have both. The methods disagree on it if two put it in opposite orders, each by more than any stated margin, and it's otherwise too close to tell if one is within that margin. Signs are counted likewise. A percentage is null where the mean size is within the margin. Agreement between methods doesn't show that they're right.", "quantities": [{"quantity": "the binding energy against the free atoms or radicals, in eV, with the Fermi level at mid-gap in the material that each member names", "methods_and_checks": [{"for": ["Mo: a vacancy of O, with monolayer MoS₂"], "about": "Plane-wave PAW DFT, with waves that fade out about a cutoff of 510 eV and end at 561, the one k-point (¼, ¼, ¼) and 0.01 eV of Gaussian smearing. The meta-GGA r²SCAN and the screened hybrid HSE06 each relaxed all the atoms, at a fixed lattice. In this stack r²SCAN has rVV10 and HSE06 has D3(BJ), and the others have no dispersion. In the model that corrects for periodic images, the sheet has its bulk crystal's permittivities over one layer's spacing, and a further 0.6 Å of vacuum, with smoothed edges, parts it from the insulator on each side. That width was fitted to the far atoms' potentials in 58 charged states of such stacks with glasses, and in five with h-BN. The learned potential PET-MAD proposed the forms. Each defect is in its lowest held charge, and a group such as OH is whole unless a note says otherwise. A layer's band edges are calculated apart, in the same functional on a k-mesh, and lined up by the potential at its inner atoms. They are the bulk material's, and lack a thin layer's confinement, though a monolayer's are those of the lone sheet. A crystal's have r²SCAN's shift from spin–orbit coupling, which nothing else has, and a glass's lie in the tails of its bands. Against 10 measured activation energies of H₂'s reaction with dangling bonds and of the H's loss, with zero-point terms, HSE06 was 0.35 eV off on average (16% of their size). That missed our marks, but beat predicting no change between like cases. The others' mean misses were: HISS 0.36 eV (17%), r²SCAN 0.39 eV (18%). At the Si and Ge of a channel, its barriers counted from H₂ in the gas were on average 0.33 eV too low (21%), and its energies to free an H atom 0.48 eV too high (18%). Some of the measured barriers count from H₂ dissolved in the oxide, which could move that first error by 0.1 eV (6%) either way. Those are all in Si, SiGe, SiC or SiO₂, and no other material's, passivant's or step's energy was checked. r²SCAN's anharmonic X–H stretches were on average 2.6% from 12 measured ones, some of them on free surfaces. That failed our check, as it did no better between like cases than predicting no change. Against 10 measured levels of dangling bonds at Si and SiC under SiO₂, HSE06 was 0.58 eV off on average (28% of the gap). That failed our check, as it did no better between like cases than predicting no change. On Si its +1/0 levels were on average 0.31 eV too low (28%), and its 0/−1 levels 0.13 eV too high (12%). On SiC those of a C adatom over a second-layer C, which may not be the measured centre, were 2.01 eV too high (62%). Against 46 measured levels of main-group defects in bulk crystals, placed in the middle of such stacks' channels, HSE06 gave a value for 43, and was 0.13 eV off on average (7% of the gap). That missed our marks, but beat predicting no change between like cases. Against 24 measured levels of transition metals placed likewise, HSE06 was 0.18 eV off on average (13% of the gap). That passed our check. Against 9 measured levels in insulators, which are less surely assigned, HSE06 gave a value for 7, and was 0.54 eV off on average (8% of the insulator's calculated gap), mostly too low. That missed our marks, but beat predicting no change between like cases. Against 36 measured valence offsets at insulators, HSE06 was 0.73 eV off on average (36% of their size), mostly too low. That missed our marks, but beat predicting no change between like cases. HSE06's isotropic hyperfine couplings were a median of 22% from 9 measured ones. That missed our marks, but beat predicting no change between like cases."}, {"for": ["W: a vacancy of O, with monolayer WS₂"], "about": "Plane-wave PAW DFT, with waves that fade out about a cutoff of 510 eV and end at 561, the one k-point (¼, ¼, ¼) and 0.01 eV of Gaussian smearing. The meta-GGA r²SCAN and the screened hybrid HSE06 each relaxed all the atoms, at a fixed lattice. In this stack r²SCAN has rVV10 and HSE06 has D3(BJ), and the others have no dispersion. In the model that corrects for periodic images, the sheet has its bulk crystal's permittivities over one layer's spacing, and a further 0.6 Å of vacuum, with smoothed edges, parts it from the insulator on each side. That width was fitted to the far atoms' potentials in 58 charged states of such stacks with glasses, and in five with h-BN. The learned potential PET-MAD proposed the forms. Each defect is in its lowest held charge, and a group such as OH is whole unless a note says otherwise. A layer's band edges are calculated apart, in the same functional on a k-mesh, and lined up by the potential at its inner atoms. They are the bulk material's, and lack a thin layer's confinement, though a monolayer's are those of the lone sheet. A crystal's have r²SCAN's shift from spin–orbit coupling, which nothing else has, and a glass's lie in the tails of its bands. Against 10 measured activation energies of H₂'s reaction with dangling bonds and of the H's loss, with zero-point terms, HSE06 was 0.35 eV off on average (16% of their size). That missed our marks, but beat predicting no change between like cases. The others' mean misses were: HISS 0.36 eV (17%), r²SCAN 0.39 eV (18%). At the Si and Ge of a channel, its barriers counted from H₂ in the gas were on average 0.33 eV too low (21%), and its energies to free an H atom 0.48 eV too high (18%). Some of the measured barriers count from H₂ dissolved in the oxide, which could move that first error by 0.1 eV (6%) either way. Those are all in Si, SiGe, SiC or SiO₂, and no other material's, passivant's or step's energy was checked. r²SCAN's anharmonic X–H stretches were on average 2.6% from 12 measured ones, some of them on free surfaces. That failed our check, as it did no better between like cases than predicting no change. Against 10 measured levels of dangling bonds at Si and SiC under SiO₂, HSE06 was 0.58 eV off on average (28% of the gap). That failed our check, as it did no better between like cases than predicting no change. On Si its +1/0 levels were on average 0.31 eV too low (28%), and its 0/−1 levels 0.13 eV too high (12%). On SiC those of a C adatom over a second-layer C, which may not be the measured centre, were 2.01 eV too high (62%). Against 46 measured levels of main-group defects in bulk crystals, placed in the middle of such stacks' channels, HSE06 gave a value for 43, and was 0.13 eV off on average (7% of the gap). That missed our marks, but beat predicting no change between like cases. Against 24 measured levels of transition metals placed likewise, HSE06 was 0.18 eV off on average (13% of the gap). That passed our check. Against 9 measured levels in insulators, which are less surely assigned, HSE06 gave a value for 7, and was 0.54 eV off on average (8% of the insulator's calculated gap), mostly too low. That missed our marks, but beat predicting no change between like cases. Against 36 measured valence offsets at insulators, HSE06 was 0.73 eV off on average (36% of their size), mostly too low. That missed our marks, but beat predicting no change between like cases. HSE06's isotropic hyperfine couplings were a median of 22% from 9 measured ones. That missed our marks, but beat predicting no change between like cases."}], "members": [{"member": "Mo: a vacancy of O, with monolayer MoS₂", "note": "At mid-gap HSE06 has the charge +2 when bare, and +3 with the passivant. In HSE06's charge +3 the passivant has left the vacancy's neighbours, and bonds only to O99. The vacancy has itself moved or spread, so that charge's energies and levels include a rearrangement, which the bare defect's may lack. In HSE06's charge +2 the passivant has left the vacancy's neighbours, and bonds only to S2. The stack's own S2 lies within 1.2 Å of the vacant site, so that charge's energies and levels aren't those of an open vacancy. In HSE06's charge 0 the passivant has left the vacancy's neighbours, and bonds only to S2. The stack's own S2 lies within 1.2 Å of the vacant site, so that charge's energies and levels aren't those of an open vacancy. Bare: In HSE06's charge +2 every held start rebonded, so that the defect left the site at which it was made, or spread into the glass. A level to a charge that stayed includes that rearrangement, which needn't be undone when the carrier returns. Bare: In HSE06's charge 0 a neighbouring S has moved into the vacant site and left its own, which makes another defect. So a level between such a charge and another joins two different defects. Bare: In HSE06's charge 0 the whole sheet has slid along the film, as only so small a cell allows. That is in its energy. With the passivant: In HSE06 these atoms have left their sites in the clean stack, by up to 3.4 Å: in charge +3, O95; in charge +2 and 0, S2; in charge −1, −2 and −3, H199 and S2. The energies and levels of such a charge include that rearrangement. With the passivant: In HSE06's charge +2, 0, −1, −2 and −3 the whole sheet has slid along the film, as only so small a cell allows. That is in its energy.", "HSE06": 3.58, "HISS": 3.64, "r²SCAN": 3.39}, {"member": "W: a vacancy of O, with monolayer WS₂", "note": "At mid-gap HSE06 has the charge +2 when bare, and +3 with the passivant. In HSE06's charge +3 the passivant has left the vacancy's neighbours, and bonds only to O99. The vacancy has itself moved or spread, so that charge's energies and levels include a rearrangement, which the bare defect's may lack. In HSE06's charge +2 the passivant has left the vacancy's neighbours, and bonds only to O99. That charge's energies and levels are those of the open vacancy with the passivant beside it. Bare: In HSE06's charge +2 every held start rebonded, so that the defect left the site at which it was made, or spread into the glass. A level to a charge that stayed includes that rearrangement, which needn't be undone when the carrier returns. With the passivant: In HSE06 these atoms have left their sites in the clean stack, by up to 1.6 Å: in charge +3, O95. The energies and levels of such a charge include that rearrangement.", "HSE06": 3.18, "HISS": 3.19, "r²SCAN": 3.03}], "agreement": {"margin": 0.05, "all methods": {"on_each_member's_sign": {"agree": 2, "disagree": 0}, "on_each_pair's_order": {"agree": 1, "disagree": 0}}, "HISS against HSE06": {"on_each_member's_sign": {"agree": 2, "disagree": 0}, "on_each_pair's_order": {"agree": 1, "disagree": 0}, "mean_difference": 0.035, "mean_absolute_difference_as_percent_of_the_mean_size": 1.0, "mean_absolute_difference_in_changes_between_members_as_percent_of_their_mean_size": 12.5}, "r²SCAN against HSE06": {"on_each_member's_sign": {"agree": 2, "disagree": 0}, "on_each_pair's_order": {"agree": 1, "disagree": 0}, "mean_difference": -0.17, "mean_absolute_difference_as_percent_of_the_mean_size": 5.0, "mean_absolute_difference_in_changes_between_members_as_percent_of_their_mean_size": 10.0}}}, {"quantity": "the energy that passivation takes up, in eV, with atoms exchanged with their elements and the Fermi level at mid-gap in the material that each member names", "methods_and_checks": [{"for": ["Mo: a vacancy of O, with monolayer MoS₂"], "about": "Plane-wave PAW DFT, with waves that fade out about a cutoff of 510 eV and end at 561, the one k-point (¼, ¼, ¼) and 0.01 eV of Gaussian smearing. The meta-GGA r²SCAN and the screened hybrid HSE06 each relaxed all the atoms, at a fixed lattice. In this stack r²SCAN has rVV10 and HSE06 has D3(BJ), and the others have no dispersion. In the model that corrects for periodic images, the sheet has its bulk crystal's permittivities over one layer's spacing, and a further 0.6 Å of vacuum, with smoothed edges, parts it from the insulator on each side. That width was fitted to the far atoms' potentials in 58 charged states of such stacks with glasses, and in five with h-BN. The learned potential PET-MAD proposed the forms. Each defect is in its lowest held charge, and a group such as OH is whole unless a note says otherwise. A layer's band edges are calculated apart, in the same functional on a k-mesh, and lined up by the potential at its inner atoms. They are the bulk material's, and lack a thin layer's confinement, though a monolayer's are those of the lone sheet. A crystal's have r²SCAN's shift from spin–orbit coupling, which nothing else has, and a glass's lie in the tails of its bands. Against 10 measured activation energies of H₂'s reaction with dangling bonds and of the H's loss, with zero-point terms, HSE06 was 0.35 eV off on average (16% of their size). That missed our marks, but beat predicting no change between like cases. The others' mean misses were: HISS 0.36 eV (17%), r²SCAN 0.39 eV (18%). At the Si and Ge of a channel, its barriers counted from H₂ in the gas were on average 0.33 eV too low (21%), and its energies to free an H atom 0.48 eV too high (18%). Some of the measured barriers count from H₂ dissolved in the oxide, which could move that first error by 0.1 eV (6%) either way. Those are all in Si, SiGe, SiC or SiO₂, and no other material's, passivant's or step's energy was checked. r²SCAN's anharmonic X–H stretches were on average 2.6% from 12 measured ones, some of them on free surfaces. That failed our check, as it did no better between like cases than predicting no change. Against 10 measured levels of dangling bonds at Si and SiC under SiO₂, HSE06 was 0.58 eV off on average (28% of the gap). That failed our check, as it did no better between like cases than predicting no change. On Si its +1/0 levels were on average 0.31 eV too low (28%), and its 0/−1 levels 0.13 eV too high (12%). On SiC those of a C adatom over a second-layer C, which may not be the measured centre, were 2.01 eV too high (62%). Against 46 measured levels of main-group defects in bulk crystals, placed in the middle of such stacks' channels, HSE06 gave a value for 43, and was 0.13 eV off on average (7% of the gap). That missed our marks, but beat predicting no change between like cases. Against 24 measured levels of transition metals placed likewise, HSE06 was 0.18 eV off on average (13% of the gap). That passed our check. Against 9 measured levels in insulators, which are less surely assigned, HSE06 gave a value for 7, and was 0.54 eV off on average (8% of the insulator's calculated gap), mostly too low. That missed our marks, but beat predicting no change between like cases. Against 36 measured valence offsets at insulators, HSE06 was 0.73 eV off on average (36% of their size), mostly too low. That missed our marks, but beat predicting no change between like cases. HSE06's isotropic hyperfine couplings were a median of 22% from 9 measured ones. That missed our marks, but beat predicting no change between like cases."}, {"for": ["W: a vacancy of O, with monolayer WS₂"], "about": "Plane-wave PAW DFT, with waves that fade out about a cutoff of 510 eV and end at 561, the one k-point (¼, ¼, ¼) and 0.01 eV of Gaussian smearing. The meta-GGA r²SCAN and the screened hybrid HSE06 each relaxed all the atoms, at a fixed lattice. In this stack r²SCAN has rVV10 and HSE06 has D3(BJ), and the others have no dispersion. In the model that corrects for periodic images, the sheet has its bulk crystal's permittivities over one layer's spacing, and a further 0.6 Å of vacuum, with smoothed edges, parts it from the insulator on each side. That width was fitted to the far atoms' potentials in 58 charged states of such stacks with glasses, and in five with h-BN. The learned potential PET-MAD proposed the forms. Each defect is in its lowest held charge, and a group such as OH is whole unless a note says otherwise. A layer's band edges are calculated apart, in the same functional on a k-mesh, and lined up by the potential at its inner atoms. They are the bulk material's, and lack a thin layer's confinement, though a monolayer's are those of the lone sheet. A crystal's have r²SCAN's shift from spin–orbit coupling, which nothing else has, and a glass's lie in the tails of its bands. Against 10 measured activation energies of H₂'s reaction with dangling bonds and of the H's loss, with zero-point terms, HSE06 was 0.35 eV off on average (16% of their size). That missed our marks, but beat predicting no change between like cases. The others' mean misses were: HISS 0.36 eV (17%), r²SCAN 0.39 eV (18%). At the Si and Ge of a channel, its barriers counted from H₂ in the gas were on average 0.33 eV too low (21%), and its energies to free an H atom 0.48 eV too high (18%). Some of the measured barriers count from H₂ dissolved in the oxide, which could move that first error by 0.1 eV (6%) either way. Those are all in Si, SiGe, SiC or SiO₂, and no other material's, passivant's or step's energy was checked. r²SCAN's anharmonic X–H stretches were on average 2.6% from 12 measured ones, some of them on free surfaces. That failed our check, as it did no better between like cases than predicting no change. Against 10 measured levels of dangling bonds at Si and SiC under SiO₂, HSE06 was 0.58 eV off on average (28% of the gap). That failed our check, as it did no better between like cases than predicting no change. On Si its +1/0 levels were on average 0.31 eV too low (28%), and its 0/−1 levels 0.13 eV too high (12%). On SiC those of a C adatom over a second-layer C, which may not be the measured centre, were 2.01 eV too high (62%). Against 46 measured levels of main-group defects in bulk crystals, placed in the middle of such stacks' channels, HSE06 gave a value for 43, and was 0.13 eV off on average (7% of the gap). That missed our marks, but beat predicting no change between like cases. Against 24 measured levels of transition metals placed likewise, HSE06 was 0.18 eV off on average (13% of the gap). That passed our check. Against 9 measured levels in insulators, which are less surely assigned, HSE06 gave a value for 7, and was 0.54 eV off on average (8% of the insulator's calculated gap), mostly too low. That missed our marks, but beat predicting no change between like cases. Against 36 measured valence offsets at insulators, HSE06 was 0.73 eV off on average (36% of their size), mostly too low. That missed our marks, but beat predicting no change between like cases. HSE06's isotropic hyperfine couplings were a median of 22% from 9 measured ones. That missed our marks, but beat predicting no change between like cases."}], "members": [{"member": "Mo: a vacancy of O, with monolayer MoS₂", "note": "At mid-gap HSE06 has the charge +2 when bare, and +3 with the passivant. In HSE06's charge +3 the passivant has left the vacancy's neighbours, and bonds only to O99. The vacancy has itself moved or spread, so that charge's energies and levels include a rearrangement, which the bare defect's may lack. In HSE06's charge +2 the passivant has left the vacancy's neighbours, and bonds only to S2. The stack's own S2 lies within 1.2 Å of the vacant site, so that charge's energies and levels aren't those of an open vacancy. In HSE06's charge 0 the passivant has left the vacancy's neighbours, and bonds only to S2. The stack's own S2 lies within 1.2 Å of the vacant site, so that charge's energies and levels aren't those of an open vacancy. Bare: In HSE06's charge +2 every held start rebonded, so that the defect left the site at which it was made, or spread into the glass. A level to a charge that stayed includes that rearrangement, which needn't be undone when the carrier returns. Bare: In HSE06's charge 0 a neighbouring S has moved into the vacant site and left its own, which makes another defect. So a level between such a charge and another joins two different defects. Bare: In HSE06's charge 0 the whole sheet has slid along the film, as only so small a cell allows. That is in its energy. With the passivant: In HSE06 these atoms have left their sites in the clean stack, by up to 3.4 Å: in charge +3, O95; in charge +2 and 0, S2; in charge −1, −2 and −3, H199 and S2. The energies and levels of such a charge include that rearrangement. With the passivant: In HSE06's charge +2, 0, −1, −2 and −3 the whole sheet has slid along the film, as only so small a cell allows. That is in its energy.", "HSE06": -1.32, "HISS": -1.38, "r²SCAN": -1.06}, {"member": "W: a vacancy of O, with monolayer WS₂", "note": "At mid-gap HSE06 has the charge +2 when bare, and +3 with the passivant. In HSE06's charge +3 the passivant has left the vacancy's neighbours, and bonds only to O99. The vacancy has itself moved or spread, so that charge's energies and levels include a rearrangement, which the bare defect's may lack. In HSE06's charge +2 the passivant has left the vacancy's neighbours, and bonds only to O99. That charge's energies and levels are those of the open vacancy with the passivant beside it. Bare: In HSE06's charge +2 every held start rebonded, so that the defect left the site at which it was made, or spread into the glass. A level to a charge that stayed includes that rearrangement, which needn't be undone when the carrier returns. With the passivant: In HSE06 these atoms have left their sites in the clean stack, by up to 1.6 Å: in charge +3, O95. The energies and levels of such a charge include that rearrangement.", "HSE06": -0.92, "HISS": -0.93, "r²SCAN": -0.69}], "agreement": {"margin": 0.05, "all methods": {"on_each_member's_sign": {"agree": 2, "disagree": 0}, "on_each_pair's_order": {"agree": 1, "disagree": 0}}, "HISS against HSE06": {"on_each_member's_sign": {"agree": 2, "disagree": 0}, "on_each_pair's_order": {"agree": 1, "disagree": 0}, "mean_difference": -0.035, "mean_absolute_difference_as_percent_of_the_mean_size": 3.1, "mean_absolute_difference_in_changes_between_members_as_percent_of_their_mean_size": 12.5}, "r²SCAN against HSE06": {"on_each_member's_sign": {"agree": 2, "disagree": 0}, "on_each_pair's_order": {"agree": 1, "disagree": 0}, "mean_difference": 0.245, "mean_absolute_difference_as_percent_of_the_mean_size": 21.9, "mean_absolute_difference_in_changes_between_members_as_percent_of_their_mean_size": 7.5}}}, {"quantity": "the level +3/+2 with the passivant, in eV over the valence edge of the material that each member names", "methods_and_checks": [{"for": ["Mo: a vacancy of O, with monolayer MoS₂"], "about": "Plane-wave PAW DFT, with waves that fade out about a cutoff of 510 eV and end at 561, the one k-point (¼, ¼, ¼) and 0.01 eV of Gaussian smearing. The meta-GGA r²SCAN and the screened hybrid HSE06 each relaxed all the atoms, at a fixed lattice. In this stack r²SCAN has rVV10 and HSE06 has D3(BJ), and the others have no dispersion. In the model that corrects for periodic images, the sheet has its bulk crystal's permittivities over one layer's spacing, and a further 0.6 Å of vacuum, with smoothed edges, parts it from the insulator on each side. That width was fitted to the far atoms' potentials in 58 charged states of such stacks with glasses, and in five with h-BN. The learned potential PET-MAD proposed the forms. Each defect is in its lowest held charge, and a group such as OH is whole unless a note says otherwise. A layer's band edges are calculated apart, in the same functional on a k-mesh, and lined up by the potential at its inner atoms. They are the bulk material's, and lack a thin layer's confinement, though a monolayer's are those of the lone sheet. A crystal's have r²SCAN's shift from spin–orbit coupling, which nothing else has, and a glass's lie in the tails of its bands. Against 10 measured activation energies of H₂'s reaction with dangling bonds and of the H's loss, with zero-point terms, HSE06 was 0.35 eV off on average (16% of their size). That missed our marks, but beat predicting no change between like cases. The others' mean misses were: HISS 0.36 eV (17%), r²SCAN 0.39 eV (18%). At the Si and Ge of a channel, its barriers counted from H₂ in the gas were on average 0.33 eV too low (21%), and its energies to free an H atom 0.48 eV too high (18%). Some of the measured barriers count from H₂ dissolved in the oxide, which could move that first error by 0.1 eV (6%) either way. Those are all in Si, SiGe, SiC or SiO₂, and no other material's, passivant's or step's energy was checked. r²SCAN's anharmonic X–H stretches were on average 2.6% from 12 measured ones, some of them on free surfaces. That failed our check, as it did no better between like cases than predicting no change. Against 10 measured levels of dangling bonds at Si and SiC under SiO₂, HSE06 was 0.58 eV off on average (28% of the gap). That failed our check, as it did no better between like cases than predicting no change. On Si its +1/0 levels were on average 0.31 eV too low (28%), and its 0/−1 levels 0.13 eV too high (12%). On SiC those of a C adatom over a second-layer C, which may not be the measured centre, were 2.01 eV too high (62%). Against 46 measured levels of main-group defects in bulk crystals, placed in the middle of such stacks' channels, HSE06 gave a value for 43, and was 0.13 eV off on average (7% of the gap). That missed our marks, but beat predicting no change between like cases. Against 24 measured levels of transition metals placed likewise, HSE06 was 0.18 eV off on average (13% of the gap). That passed our check. Against 9 measured levels in insulators, which are less surely assigned, HSE06 gave a value for 7, and was 0.54 eV off on average (8% of the insulator's calculated gap), mostly too low. That missed our marks, but beat predicting no change between like cases. Against 36 measured valence offsets at insulators, HSE06 was 0.73 eV off on average (36% of their size), mostly too low. That missed our marks, but beat predicting no change between like cases. HSE06's isotropic hyperfine couplings were a median of 22% from 9 measured ones. That missed our marks, but beat predicting no change between like cases."}, {"for": ["W: a vacancy of O, with monolayer WS₂"], "about": "Plane-wave PAW DFT, with waves that fade out about a cutoff of 510 eV and end at 561, the one k-point (¼, ¼, ¼) and 0.01 eV of Gaussian smearing. The meta-GGA r²SCAN and the screened hybrid HSE06 each relaxed all the atoms, at a fixed lattice. In this stack r²SCAN has rVV10 and HSE06 has D3(BJ), and the others have no dispersion. In the model that corrects for periodic images, the sheet has its bulk crystal's permittivities over one layer's spacing, and a further 0.6 Å of vacuum, with smoothed edges, parts it from the insulator on each side. That width was fitted to the far atoms' potentials in 58 charged states of such stacks with glasses, and in five with h-BN. The learned potential PET-MAD proposed the forms. Each defect is in its lowest held charge, and a group such as OH is whole unless a note says otherwise. A layer's band edges are calculated apart, in the same functional on a k-mesh, and lined up by the potential at its inner atoms. They are the bulk material's, and lack a thin layer's confinement, though a monolayer's are those of the lone sheet. A crystal's have r²SCAN's shift from spin–orbit coupling, which nothing else has, and a glass's lie in the tails of its bands. Against 10 measured activation energies of H₂'s reaction with dangling bonds and of the H's loss, with zero-point terms, HSE06 was 0.35 eV off on average (16% of their size). That missed our marks, but beat predicting no change between like cases. The others' mean misses were: HISS 0.36 eV (17%), r²SCAN 0.39 eV (18%). At the Si and Ge of a channel, its barriers counted from H₂ in the gas were on average 0.33 eV too low (21%), and its energies to free an H atom 0.48 eV too high (18%). Some of the measured barriers count from H₂ dissolved in the oxide, which could move that first error by 0.1 eV (6%) either way. Those are all in Si, SiGe, SiC or SiO₂, and no other material's, passivant's or step's energy was checked. r²SCAN's anharmonic X–H stretches were on average 2.6% from 12 measured ones, some of them on free surfaces. That failed our check, as it did no better between like cases than predicting no change. Against 10 measured levels of dangling bonds at Si and SiC under SiO₂, HSE06 was 0.58 eV off on average (28% of the gap). That failed our check, as it did no better between like cases than predicting no change. On Si its +1/0 levels were on average 0.31 eV too low (28%), and its 0/−1 levels 0.13 eV too high (12%). On SiC those of a C adatom over a second-layer C, which may not be the measured centre, were 2.01 eV too high (62%). Against 46 measured levels of main-group defects in bulk crystals, placed in the middle of such stacks' channels, HSE06 gave a value for 43, and was 0.13 eV off on average (7% of the gap). That missed our marks, but beat predicting no change between like cases. Against 24 measured levels of transition metals placed likewise, HSE06 was 0.18 eV off on average (13% of the gap). That passed our check. Against 9 measured levels in insulators, which are less surely assigned, HSE06 gave a value for 7, and was 0.54 eV off on average (8% of the insulator's calculated gap), mostly too low. That missed our marks, but beat predicting no change between like cases. Against 36 measured valence offsets at insulators, HSE06 was 0.73 eV off on average (36% of their size), mostly too low. That missed our marks, but beat predicting no change between like cases. HSE06's isotropic hyperfine couplings were a median of 22% from 9 measured ones. That missed our marks, but beat predicting no change between like cases."}], "members": [{"member": "Mo: a vacancy of O, with monolayer MoS₂", "note": "In HSE06 these two charges are never the lowest together. In HSE06's charge +3 the passivant has left the vacancy's neighbours, and bonds only to O99. The vacancy has itself moved or spread, so that charge's energies and levels include a rearrangement, which the bare defect's may lack. In HSE06's charge +2 the passivant has left the vacancy's neighbours, and bonds only to S2. The stack's own S2 lies within 1.2 Å of the vacant site, so that charge's energies and levels aren't those of an open vacancy. In HSE06's charge 0 the passivant has left the vacancy's neighbours, and bonds only to S2. The stack's own S2 lies within 1.2 Å of the vacant site, so that charge's energies and levels aren't those of an open vacancy. Bare: In HSE06's charge +2 every held start rebonded, so that the defect left the site at which it was made, or spread into the glass. A level to a charge that stayed includes that rearrangement, which needn't be undone when the carrier returns. Bare: In HSE06's charge 0 a neighbouring S has moved into the vacant site and left its own, which makes another defect. So a level between such a charge and another joins two different defects. Bare: In HSE06's charge 0 the whole sheet has slid along the film, as only so small a cell allows. That is in its energy. With the passivant: In HSE06 these atoms have left their sites in the clean stack, by up to 3.4 Å: in charge +3, O95; in charge +2 and 0, S2; in charge −1, −2 and −3, H199 and S2. The energies and levels of such a charge include that rearrangement. With the passivant: In HSE06's charge +2, 0, −1, −2 and −3 the whole sheet has slid along the film, as only so small a cell allows. That is in its energy.", "HSE06": 6.35, "HISS": 6.6, "TASK": 5.84, "r²SCAN": 5.39}, {"member": "W: a vacancy of O, with monolayer WS₂", "note": "In HSE06 these two charges are never the lowest together. In HSE06's charge +3 the passivant has left the vacancy's neighbours, and bonds only to O99. The vacancy has itself moved or spread, so that charge's energies and levels include a rearrangement, which the bare defect's may lack. In HSE06's charge +2 the passivant has left the vacancy's neighbours, and bonds only to O99. That charge's energies and levels are those of the open vacancy with the passivant beside it. Bare: In HSE06's charge +2 every held start rebonded, so that the defect left the site at which it was made, or spread into the glass. A level to a charge that stayed includes that rearrangement, which needn't be undone when the carrier returns. With the passivant: In HSE06 these atoms have left their sites in the clean stack, by up to 1.6 Å: in charge +3, O95. The energies and levels of such a charge include that rearrangement.", "HSE06": 3.2, "HISS": 3.32, "TASK": 3.47, "r²SCAN": 2.8}], "agreement": {"margin": 0.05, "HISS against HSE06": {"on_each_member's_sign": {"agree": 2, "disagree": 0}, "on_each_pair's_order": {"agree": 1, "disagree": 0}, "mean_difference": 0.185, "mean_absolute_difference_as_percent_of_the_mean_size": 3.9, "mean_absolute_difference_in_changes_between_members_as_percent_of_their_mean_size": 4.1}, "TASK against HSE06": {"on_each_member's_sign": {"agree": 2, "disagree": 0}, "on_each_pair's_order": {"agree": 1, "disagree": 0}, "mean_difference": -0.12, "mean_absolute_difference_as_percent_of_the_mean_size": 8.2, "mean_absolute_difference_in_changes_between_members_as_percent_of_their_mean_size": 24.8}, "r²SCAN against HSE06": {"on_each_member's_sign": {"agree": 2, "disagree": 0}, "on_each_pair's_order": {"agree": 1, "disagree": 0}, "mean_difference": -0.68, "mean_absolute_difference_as_percent_of_the_mean_size": 14.2, "mean_absolute_difference_in_changes_between_members_as_percent_of_their_mean_size": 17.8}}}, {"quantity": "the level +3/+1 with the passivant, in eV over the valence edge of the material that each member names", "methods_and_checks": [{"for": ["Mo: a vacancy of O, with monolayer MoS₂"], "about": "Plane-wave PAW DFT, with waves that fade out about a cutoff of 510 eV and end at 561, the one k-point (¼, ¼, ¼) and 0.01 eV of Gaussian smearing. The meta-GGA r²SCAN and the screened hybrid HSE06 each relaxed all the atoms, at a fixed lattice. In this stack r²SCAN has rVV10 and HSE06 has D3(BJ), and the others have no dispersion. In the model that corrects for periodic images, the sheet has its bulk crystal's permittivities over one layer's spacing, and a further 0.6 Å of vacuum, with smoothed edges, parts it from the insulator on each side. That width was fitted to the far atoms' potentials in 58 charged states of such stacks with glasses, and in five with h-BN. The learned potential PET-MAD proposed the forms. Each defect is in its lowest held charge, and a group such as OH is whole unless a note says otherwise. A layer's band edges are calculated apart, in the same functional on a k-mesh, and lined up by the potential at its inner atoms. They are the bulk material's, and lack a thin layer's confinement, though a monolayer's are those of the lone sheet. A crystal's have r²SCAN's shift from spin–orbit coupling, which nothing else has, and a glass's lie in the tails of its bands. Against 10 measured activation energies of H₂'s reaction with dangling bonds and of the H's loss, with zero-point terms, HSE06 was 0.35 eV off on average (16% of their size). That missed our marks, but beat predicting no change between like cases. The others' mean misses were: HISS 0.36 eV (17%), r²SCAN 0.39 eV (18%). At the Si and Ge of a channel, its barriers counted from H₂ in the gas were on average 0.33 eV too low (21%), and its energies to free an H atom 0.48 eV too high (18%). Some of the measured barriers count from H₂ dissolved in the oxide, which could move that first error by 0.1 eV (6%) either way. Those are all in Si, SiGe, SiC or SiO₂, and no other material's, passivant's or step's energy was checked. r²SCAN's anharmonic X–H stretches were on average 2.6% from 12 measured ones, some of them on free surfaces. That failed our check, as it did no better between like cases than predicting no change. Against 10 measured levels of dangling bonds at Si and SiC under SiO₂, HSE06 was 0.58 eV off on average (28% of the gap). That failed our check, as it did no better between like cases than predicting no change. On Si its +1/0 levels were on average 0.31 eV too low (28%), and its 0/−1 levels 0.13 eV too high (12%). On SiC those of a C adatom over a second-layer C, which may not be the measured centre, were 2.01 eV too high (62%). Against 46 measured levels of main-group defects in bulk crystals, placed in the middle of such stacks' channels, HSE06 gave a value for 43, and was 0.13 eV off on average (7% of the gap). That missed our marks, but beat predicting no change between like cases. Against 24 measured levels of transition metals placed likewise, HSE06 was 0.18 eV off on average (13% of the gap). That passed our check. Against 9 measured levels in insulators, which are less surely assigned, HSE06 gave a value for 7, and was 0.54 eV off on average (8% of the insulator's calculated gap), mostly too low. That missed our marks, but beat predicting no change between like cases. Against 36 measured valence offsets at insulators, HSE06 was 0.73 eV off on average (36% of their size), mostly too low. That missed our marks, but beat predicting no change between like cases. HSE06's isotropic hyperfine couplings were a median of 22% from 9 measured ones. That missed our marks, but beat predicting no change between like cases."}, {"for": ["W: a vacancy of O, with monolayer WS₂"], "about": "Plane-wave PAW DFT, with waves that fade out about a cutoff of 510 eV and end at 561, the one k-point (¼, ¼, ¼) and 0.01 eV of Gaussian smearing. The meta-GGA r²SCAN and the screened hybrid HSE06 each relaxed all the atoms, at a fixed lattice. In this stack r²SCAN has rVV10 and HSE06 has D3(BJ), and the others have no dispersion. In the model that corrects for periodic images, the sheet has its bulk crystal's permittivities over one layer's spacing, and a further 0.6 Å of vacuum, with smoothed edges, parts it from the insulator on each side. That width was fitted to the far atoms' potentials in 58 charged states of such stacks with glasses, and in five with h-BN. The learned potential PET-MAD proposed the forms. Each defect is in its lowest held charge, and a group such as OH is whole unless a note says otherwise. A layer's band edges are calculated apart, in the same functional on a k-mesh, and lined up by the potential at its inner atoms. They are the bulk material's, and lack a thin layer's confinement, though a monolayer's are those of the lone sheet. A crystal's have r²SCAN's shift from spin–orbit coupling, which nothing else has, and a glass's lie in the tails of its bands. Against 10 measured activation energies of H₂'s reaction with dangling bonds and of the H's loss, with zero-point terms, HSE06 was 0.35 eV off on average (16% of their size). That missed our marks, but beat predicting no change between like cases. The others' mean misses were: HISS 0.36 eV (17%), r²SCAN 0.39 eV (18%). At the Si and Ge of a channel, its barriers counted from H₂ in the gas were on average 0.33 eV too low (21%), and its energies to free an H atom 0.48 eV too high (18%). Some of the measured barriers count from H₂ dissolved in the oxide, which could move that first error by 0.1 eV (6%) either way. Those are all in Si, SiGe, SiC or SiO₂, and no other material's, passivant's or step's energy was checked. r²SCAN's anharmonic X–H stretches were on average 2.6% from 12 measured ones, some of them on free surfaces. That failed our check, as it did no better between like cases than predicting no change. Against 10 measured levels of dangling bonds at Si and SiC under SiO₂, HSE06 was 0.58 eV off on average (28% of the gap). That failed our check, as it did no better between like cases than predicting no change. On Si its +1/0 levels were on average 0.31 eV too low (28%), and its 0/−1 levels 0.13 eV too high (12%). On SiC those of a C adatom over a second-layer C, which may not be the measured centre, were 2.01 eV too high (62%). Against 46 measured levels of main-group defects in bulk crystals, placed in the middle of such stacks' channels, HSE06 gave a value for 43, and was 0.13 eV off on average (7% of the gap). That missed our marks, but beat predicting no change between like cases. Against 24 measured levels of transition metals placed likewise, HSE06 was 0.18 eV off on average (13% of the gap). That passed our check. Against 9 measured levels in insulators, which are less surely assigned, HSE06 gave a value for 7, and was 0.54 eV off on average (8% of the insulator's calculated gap), mostly too low. That missed our marks, but beat predicting no change between like cases. Against 36 measured valence offsets at insulators, HSE06 was 0.73 eV off on average (36% of their size), mostly too low. That missed our marks, but beat predicting no change between like cases. HSE06's isotropic hyperfine couplings were a median of 22% from 9 measured ones. That missed our marks, but beat predicting no change between like cases."}], "members": [{"member": "Mo: a vacancy of O, with monolayer MoS₂", "note": "In HSE06's charge +3 the passivant has left the vacancy's neighbours, and bonds only to O99. The vacancy has itself moved or spread, so that charge's energies and levels include a rearrangement, which the bare defect's may lack. In HSE06's charge +2 the passivant has left the vacancy's neighbours, and bonds only to S2. The stack's own S2 lies within 1.2 Å of the vacant site, so that charge's energies and levels aren't those of an open vacancy. In HSE06's charge 0 the passivant has left the vacancy's neighbours, and bonds only to S2. The stack's own S2 lies within 1.2 Å of the vacant site, so that charge's energies and levels aren't those of an open vacancy. Bare: In HSE06's charge +2 every held start rebonded, so that the defect left the site at which it was made, or spread into the glass. A level to a charge that stayed includes that rearrangement, which needn't be undone when the carrier returns. Bare: In HSE06's charge 0 a neighbouring S has moved into the vacant site and left its own, which makes another defect. So a level between such a charge and another joins two different defects. Bare: In HSE06's charge 0 the whole sheet has slid along the film, as only so small a cell allows. That is in its energy. With the passivant: In HSE06 these atoms have left their sites in the clean stack, by up to 3.4 Å: in charge +3, O95; in charge +2 and 0, S2; in charge −1, −2 and −3, H199 and S2. The energies and levels of such a charge include that rearrangement. With the passivant: In HSE06's charge +2, 0, −1, −2 and −3 the whole sheet has slid along the film, as only so small a cell allows. That is in its energy.", "HSE06": 2.37, "HISS": 2.51, "TASK": 2.3, "r²SCAN": 1.96}, {"member": "W: a vacancy of O, with monolayer WS₂", "note": "In HSE06's charge +3 the passivant has left the vacancy's neighbours, and bonds only to O99. The vacancy has itself moved or spread, so that charge's energies and levels include a rearrangement, which the bare defect's may lack. In HSE06's charge +2 the passivant has left the vacancy's neighbours, and bonds only to O99. That charge's energies and levels are those of the open vacancy with the passivant beside it. Bare: In HSE06's charge +2 every held start rebonded, so that the defect left the site at which it was made, or spread into the glass. A level to a charge that stayed includes that rearrangement, which needn't be undone when the carrier returns. With the passivant: In HSE06 these atoms have left their sites in the clean stack, by up to 1.6 Å: in charge +3, O95. The energies and levels of such a charge include that rearrangement.", "HSE06": 1.94, "HISS": 2.06, "TASK": 1.89}]}, {"quantity": "the level +2/+1 with the passivant, in eV over the valence edge of the material that each member names", "methods_and_checks": [{"for": ["Mo: a vacancy of O, with monolayer MoS₂"], "about": "Plane-wave PAW DFT, with waves that fade out about a cutoff of 510 eV and end at 561, the one k-point (¼, ¼, ¼) and 0.01 eV of Gaussian smearing. The meta-GGA r²SCAN and the screened hybrid HSE06 each relaxed all the atoms, at a fixed lattice. In this stack r²SCAN has rVV10 and HSE06 has D3(BJ), and the others have no dispersion. In the model that corrects for periodic images, the sheet has its bulk crystal's permittivities over one layer's spacing, and a further 0.6 Å of vacuum, with smoothed edges, parts it from the insulator on each side. That width was fitted to the far atoms' potentials in 58 charged states of such stacks with glasses, and in five with h-BN. The learned potential PET-MAD proposed the forms. Each defect is in its lowest held charge, and a group such as OH is whole unless a note says otherwise. A layer's band edges are calculated apart, in the same functional on a k-mesh, and lined up by the potential at its inner atoms. They are the bulk material's, and lack a thin layer's confinement, though a monolayer's are those of the lone sheet. A crystal's have r²SCAN's shift from spin–orbit coupling, which nothing else has, and a glass's lie in the tails of its bands. Against 10 measured activation energies of H₂'s reaction with dangling bonds and of the H's loss, with zero-point terms, HSE06 was 0.35 eV off on average (16% of their size). That missed our marks, but beat predicting no change between like cases. The others' mean misses were: HISS 0.36 eV (17%), r²SCAN 0.39 eV (18%). At the Si and Ge of a channel, its barriers counted from H₂ in the gas were on average 0.33 eV too low (21%), and its energies to free an H atom 0.48 eV too high (18%). Some of the measured barriers count from H₂ dissolved in the oxide, which could move that first error by 0.1 eV (6%) either way. Those are all in Si, SiGe, SiC or SiO₂, and no other material's, passivant's or step's energy was checked. r²SCAN's anharmonic X–H stretches were on average 2.6% from 12 measured ones, some of them on free surfaces. That failed our check, as it did no better between like cases than predicting no change. Against 10 measured levels of dangling bonds at Si and SiC under SiO₂, HSE06 was 0.58 eV off on average (28% of the gap). That failed our check, as it did no better between like cases than predicting no change. On Si its +1/0 levels were on average 0.31 eV too low (28%), and its 0/−1 levels 0.13 eV too high (12%). On SiC those of a C adatom over a second-layer C, which may not be the measured centre, were 2.01 eV too high (62%). Against 46 measured levels of main-group defects in bulk crystals, placed in the middle of such stacks' channels, HSE06 gave a value for 43, and was 0.13 eV off on average (7% of the gap). That missed our marks, but beat predicting no change between like cases. Against 24 measured levels of transition metals placed likewise, HSE06 was 0.18 eV off on average (13% of the gap). That passed our check. Against 9 measured levels in insulators, which are less surely assigned, HSE06 gave a value for 7, and was 0.54 eV off on average (8% of the insulator's calculated gap), mostly too low. That missed our marks, but beat predicting no change between like cases. Against 36 measured valence offsets at insulators, HSE06 was 0.73 eV off on average (36% of their size), mostly too low. That missed our marks, but beat predicting no change between like cases. HSE06's isotropic hyperfine couplings were a median of 22% from 9 measured ones. That missed our marks, but beat predicting no change between like cases."}, {"for": ["W: a vacancy of O, with monolayer WS₂"], "about": "Plane-wave PAW DFT, with waves that fade out about a cutoff of 510 eV and end at 561, the one k-point (¼, ¼, ¼) and 0.01 eV of Gaussian smearing. The meta-GGA r²SCAN and the screened hybrid HSE06 each relaxed all the atoms, at a fixed lattice. In this stack r²SCAN has rVV10 and HSE06 has D3(BJ), and the others have no dispersion. In the model that corrects for periodic images, the sheet has its bulk crystal's permittivities over one layer's spacing, and a further 0.6 Å of vacuum, with smoothed edges, parts it from the insulator on each side. That width was fitted to the far atoms' potentials in 58 charged states of such stacks with glasses, and in five with h-BN. The learned potential PET-MAD proposed the forms. Each defect is in its lowest held charge, and a group such as OH is whole unless a note says otherwise. A layer's band edges are calculated apart, in the same functional on a k-mesh, and lined up by the potential at its inner atoms. They are the bulk material's, and lack a thin layer's confinement, though a monolayer's are those of the lone sheet. A crystal's have r²SCAN's shift from spin–orbit coupling, which nothing else has, and a glass's lie in the tails of its bands. Against 10 measured activation energies of H₂'s reaction with dangling bonds and of the H's loss, with zero-point terms, HSE06 was 0.35 eV off on average (16% of their size). That missed our marks, but beat predicting no change between like cases. The others' mean misses were: HISS 0.36 eV (17%), r²SCAN 0.39 eV (18%). At the Si and Ge of a channel, its barriers counted from H₂ in the gas were on average 0.33 eV too low (21%), and its energies to free an H atom 0.48 eV too high (18%). Some of the measured barriers count from H₂ dissolved in the oxide, which could move that first error by 0.1 eV (6%) either way. Those are all in Si, SiGe, SiC or SiO₂, and no other material's, passivant's or step's energy was checked. r²SCAN's anharmonic X–H stretches were on average 2.6% from 12 measured ones, some of them on free surfaces. That failed our check, as it did no better between like cases than predicting no change. Against 10 measured levels of dangling bonds at Si and SiC under SiO₂, HSE06 was 0.58 eV off on average (28% of the gap). That failed our check, as it did no better between like cases than predicting no change. On Si its +1/0 levels were on average 0.31 eV too low (28%), and its 0/−1 levels 0.13 eV too high (12%). On SiC those of a C adatom over a second-layer C, which may not be the measured centre, were 2.01 eV too high (62%). Against 46 measured levels of main-group defects in bulk crystals, placed in the middle of such stacks' channels, HSE06 gave a value for 43, and was 0.13 eV off on average (7% of the gap). That missed our marks, but beat predicting no change between like cases. Against 24 measured levels of transition metals placed likewise, HSE06 was 0.18 eV off on average (13% of the gap). That passed our check. Against 9 measured levels in insulators, which are less surely assigned, HSE06 gave a value for 7, and was 0.54 eV off on average (8% of the insulator's calculated gap), mostly too low. That missed our marks, but beat predicting no change between like cases. Against 36 measured valence offsets at insulators, HSE06 was 0.73 eV off on average (36% of their size), mostly too low. That missed our marks, but beat predicting no change between like cases. HSE06's isotropic hyperfine couplings were a median of 22% from 9 measured ones. That missed our marks, but beat predicting no change between like cases."}], "members": [{"member": "Mo: a vacancy of O, with monolayer MoS₂", "note": "In HSE06 these two charges are never the lowest together. In HSE06's charge +3 the passivant has left the vacancy's neighbours, and bonds only to O99. The vacancy has itself moved or spread, so that charge's energies and levels include a rearrangement, which the bare defect's may lack. In HSE06's charge +2 the passivant has left the vacancy's neighbours, and bonds only to S2. The stack's own S2 lies within 1.2 Å of the vacant site, so that charge's energies and levels aren't those of an open vacancy. In HSE06's charge 0 the passivant has left the vacancy's neighbours, and bonds only to S2. The stack's own S2 lies within 1.2 Å of the vacant site, so that charge's energies and levels aren't those of an open vacancy. Bare: In HSE06's charge +2 every held start rebonded, so that the defect left the site at which it was made, or spread into the glass. A level to a charge that stayed includes that rearrangement, which needn't be undone when the carrier returns. Bare: In HSE06's charge 0 a neighbouring S has moved into the vacant site and left its own, which makes another defect. So a level between such a charge and another joins two different defects. Bare: In HSE06's charge 0 the whole sheet has slid along the film, as only so small a cell allows. That is in its energy. With the passivant: In HSE06 these atoms have left their sites in the clean stack, by up to 3.4 Å: in charge +3, O95; in charge +2 and 0, S2; in charge −1, −2 and −3, H199 and S2. The energies and levels of such a charge include that rearrangement. With the passivant: In HSE06's charge +2, 0, −1, −2 and −3 the whole sheet has slid along the film, as only so small a cell allows. That is in its energy."}, {"member": "W: a vacancy of O, with monolayer WS₂", "note": "In HSE06 these two charges are never the lowest together. In HSE06's charge +3 the passivant has left the vacancy's neighbours, and bonds only to O99. The vacancy has itself moved or spread, so that charge's energies and levels include a rearrangement, which the bare defect's may lack. In HSE06's charge +2 the passivant has left the vacancy's neighbours, and bonds only to O99. That charge's energies and levels are those of the open vacancy with the passivant beside it. Bare: In HSE06's charge +2 every held start rebonded, so that the defect left the site at which it was made, or spread into the glass. A level to a charge that stayed includes that rearrangement, which needn't be undone when the carrier returns. With the passivant: In HSE06 these atoms have left their sites in the clean stack, by up to 1.6 Å: in charge +3, O95. The energies and levels of such a charge include that rearrangement.", "HSE06": 0.69, "HISS": 0.8, "TASK": 0.32, "r²SCAN": 0.37}]}]}